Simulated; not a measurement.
{"formula": "RbKPbBr4", "space_group": "I4mm", "property": "spin–orbit splittings at the band edges", "method": {"name": "r²SCAN with spin–orbit coupling", "program": "dft", "known_error": "In our tests on 11 semiconductors with no atom heavier than tellurium, r²SCAN's split-off energies were typically 5% under the measured ones (in Carrier and Wei, arXiv:cond-mat/0403409), while its gaps are usually too narrow, and its spin splittings have had only one test against measurement (Sakano et al., arXiv:1205.3005)."}, "notes": ["The bands, and so the gap, were made self-consistent with spin–orbit coupling, with no atom moved.", "Coordinates of k are in the reciprocal axes of the conventional cell.", "The remaining notes are on the crystal's structure and ground state.", "Without spin–orbit coupling, the gap in r²SCAN+rVV10 of a halide of Tl or Pb is typically about 10% too narrow.", "With spin–orbit coupling a gap in r²SCAN+rVV10 is usually too narrow, so it needn't be nearer the real one than the gap without."], "caution": "Some of these results are doubtful; see the notes after them.", "values": {"r²SCAN_gap_without_the_coupling_eV": 2.49, "r²SCAN_gap_with_the_coupling_eV": 1.6, "valence_top_at": "near k = (0.49, 0.49, 0)", "conduction_bottom_at": "near k = (0.49, 0.49, 0)", "valence_spin_splitting_meV": 4, "valence_spin_splitting_coefficient_α_eV_Å": 0.25, "conduction_spin_splitting_meV": 7, "conduction_spin_splitting_coefficient_α_eV_Å": 0.45}, "structure": {"cell": {"a": 5.821, "c": 16.977}, "sites": [["Rb", "2a", 0, 0, 0], ["K", "2a", 0, 0, 0.2711], ["Pb", "2a", 0, 0, 0.6343], ["Br", "2a", 0, 0, 0.458], ["Br", "2a", 0, 0, 0.8073], ["Br", "4b", 0, 0.5, 0.1393]], "relaxed_in": "r²SCAN+rVV10", "starting_structure": "a calculated one from the Alexandria database"}, "ground_state": {"method": "r²SCAN+rVV10", "program": "dft", "energy_above_hull_meV_per_atom": 101, "magnetic_order": "none"}, "notes_on_the_results": {"notes": ["r²SCAN's gap with the coupling, 1.60 eV, is well under HSE06's, 2.77, which can make the spin splittings many times too large.", "Without the coupling, the conduction edge at the zone-boundary point k = (0.5, 0.5, 0) has three levels within 1.28 eV. With it, the second pair of levels there lies 1.36 eV higher than the first, and the third 2.24 eV higher. The closest fit to one threefold level has a split-off energy of 1.57 eV. That doesn't count as a value, since levels so far apart may be unrelated, and fit by chance.", "Without the coupling, the valence edge isn't a threefold level that lies clear of the other bands, so it gets no split-off energy.", "Spins at the valence edge: the band's two branches lie 3.9 meV apart. The edge lies 0.008 Å⁻¹ from the zone-boundary point k = (0.5, 0.5, 0), where time reversal makes them meet, and under 1 meV higher than the band there. Near that point they part by 2αk, with a linear coefficient α of 0.25 eV Å across [0 0 1] and next to nothing along it. The spins circle round the point at right angles to k, in Rashba's pattern. Their component along any one axis makes up at most 56% of their squared length, with each direction of k weighted by its splitting squared. The points that are equivalent to it, or nearly, have other axes, and over them all the share is 50%. Rashba's pattern makes up 100% of the spins' squared length, with the same weights.", "Spins at the conduction edge: the band's two branches lie 7.1 meV apart. The edge lies 0.008 Å⁻¹ from the zone-boundary point k = (0.5, 0.5, 0), where time reversal makes them meet, and 2.0 meV lower than the band there. Near that point they part by 2αk, with a linear coefficient α of 0.45 eV Å across [0 0 1] and next to nothing along it. The spins mix Rashba's pattern with Dresselhaus's. Their component along any one axis makes up at most 87% of their squared length, with each direction of k weighted by its splitting squared. The points that are equivalent to it, or nearly, have other axes, and over them all the share is 50%. Rashba's pattern makes up 84% of the spins' squared length, with the same weights."]}, "run_times": {"this_property": ["r²SCAN single point, 2 runs (7 atoms): 9 s (32 k-points) and 13 s (147 k-points) on 4 vCPUs (Intel Xeon).", "r²SCAN single point with band energies, 2 runs (7 atoms, 32 k-points): 12 s (bands at 14 k-points) and 18 s (bands at 41 k-points) on 4 vCPUs (Intel Xeon).", "r²SCAN+SOC single point with band energies (7 atoms, 32 k-points, with a search for the band edges over many further k-points): 22 s on 16 vCPUs (Intel Xeon).", "Together these used 9.3 vCPU-minutes."]}}